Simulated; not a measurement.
{"formula": "K2VBr2F4", "space_group": "Fmmm", "property": "lattice thermal conductivity", "of": {"temperature_K": 600}, "method": {"name": "the phonons' Boltzmann equation with three-phonon, four-phonon and isotope scattering but none by spins, and wave-like tunnelling between branches, on forces from r²SCAN+U", "program": "The DFT code, phono3py 4.13 and FourPhonon 1.3, with our own scripts for the force constants", "known_error": "Our test against measurement left out runs that failed such a check."}, "notes": ["The crystal is taken as perfectly ordered, and any mixing of its elements on one kind of site, as in a solid solution, would usually lower the conductivity, and greatly if their masses differ widely.", "The forces are those of the ferromagnetic state that was calculated, at 0 K. Heat that the spins carry is left out, and so is their scattering of phonons. That scattering would lower the lattice's part, above all where the spins are disordered. In our test at 300 K, MnF₂, MnO and MnTe, and NiO and Fe₂O₃ with a U, came out at 0.7 to 1.4 times their measured conductivities, but Cr₂O₃ at 3.4 times.", "Wavevectors q are in the reciprocal axes of the conventional cell.", "The remaining notes are on the crystal's structure and ground state.", "In our tests on five chlorides and bromides, the gap in r²SCAN with a U was up to 1.5 eV too narrow. We have tested no fluoride, whose gap may be several eV too narrow.", "r²SCAN+U can choose the wrong magnetic order, or give one to a crystal that really has none.", "A U can give moments to a compound with one d electron that really has none, as it does the metal SrVO₃, and VO₂, whose ions really pair."], "caution": "Some of these results are doubtful; see the notes after them.", "values": {"conductivity_W_per_m_K": null}, "structure": {"cell": {"a": 8.78, "b": 9.564, "c": 9.583}, "sites": [["K", "8f", 0.25, 0.25, 0.25], ["V", "4a", 0, 0, 0], ["Br", "8g", 0.2887, 0, 0], ["F", "16m", 0, 0.1328, 0.1372]], "relaxed_in": "r²SCAN+U (U = 1 eV on V)", "starting_structure": "a calculated one, made by putting other elements into a structure from the Materials Project or the Crystallography Open Database and relaxing it with the learned potential PET-OMat"}, "ground_state": {"method": "r²SCAN+U", "program": "dft", "energy_above_hull_meV_per_atom": 8, "magnetic_order": "ferromagnetic", "kind_of_order_is_decided_in_this_method": false}, "notes_on_the_results": {"notes": ["The conductivity isn't settled, since the fitted force constants miss the harmonic forces by 8.4%, where the limit is 5%. That is a failure of the fit, which in a magnet or a metal can come of the electrons changing their state as the atoms move.", "The fitted force constants miss the cubic forces by 27.8%, where the limit is 25%. That is a failure of the fit, which in a magnet or a metal can come of the electrons changing their state as the atoms move. In displacements as large as thermal motion's at 600 K the cubic forces are 34.2% of the harmonic ones, and we trust force constants of the lattice at rest only up to 30%. Its phonons' widths are on average 49.6% of their frequencies, counting none as over 100%, where we trust this perturbation theory only up to 8%. Without four-phonon scattering, whose calculated rates are unsure once they are so high, the mean width would be 18.0%. The solution itself came to 0.38 W/(m K), as a mean over directions. That and the figures below may be far off, and count as no values. In our tests, crystals that were too anharmonic mostly came out at 0.4 to 0.9 times their measured conductivities, but CuI at 4 times. The force constants were fitted to the forces in 132 randomly displaced supercells, with Born charges found by perturbation theory with PBEsol+U, on the crystal as relaxed in that, with a U of 2.4 eV on V.", "By direction, the solution came to 0.26 W/(m K) along a, 0.44 along b and 0.42 along c.", "The heat capacity is 1.80 MJ/(m³ K). In displacements as large as classical thermal motion's, the cubic forces are 34% of the harmonic ones. The strongest bonds set that figure, which says little of a loosely held atom. Over all the modes, most of which carry little heat, the phonons' widths are on average 49.6% of their frequencies, and would be 18.0% without four-phonon scattering. Four-phonon collisions make 46% of the scattering of those that carry the heat.", "Half of the heat is carried by phonons below 63 cm⁻¹, and nine tenths below 340, in a spectrum that reaches 651 and whose widest gap runs from 396 to 568. Half is carried by free paths of over 0.31 nm, in modes that hold 2.7% of the heat capacity. Half is carried by phonons that are faster than 1.6 km/s, and half by those that live longer than 0.20 ps. These medians follow whichever modes still carry the heat, so more scattering can raise them.", "By frequency, in steps of 50 cm⁻¹ from zero, the shares of the heat are 40, 12, 16, 5, 2, 0, 18 and 3%, with 4% above 400. By branch, counted from the lowest at each wavevector, the first 6 carry 6, 20, 12, 10, 2 and 2%, and the other 21 together 48%.", "These are the 8 modes with the largest shares of the heat on this mesh of 1,372 wavevectors, each with its number of equivalent wavevectors, its frequency, speed and lifetime, and their joint share: branch 3 at q = (0, 1/7, 0), ×2, 15 cm⁻¹, 2.9 km/s, 2.7 ps, 2.6%; branch 3 at q = (0, 0, 1/7), ×2, 15 cm⁻¹, 3.0 km/s, 2.0 ps, 2.0%; branch 23 at q = (1/7, 0, 1/7), ×4, 340 cm⁻¹, 8.2 km/s, 0.13 ps, 1.1%; branch 23 at q = (1/7, 1/7, 1/7), ×8, 329 cm⁻¹, 7.1 km/s, 0.09 ps, 1.1%; branch 2 at q = (0, 1/7, 1/7), ×4, 8 cm⁻¹, 1.4 km/s, 3.1 ps, 1.1%; branch 23 at q = (1/7, 1/7, 0), ×4, 340 cm⁻¹, 8.1 km/s, 0.13 ps, 1.1%; branch 2 at q = (1/7, 0, 0), ×2, 7 cm⁻¹, 1.3 km/s, 5.6 ps, 1.1%; branch 2 at q = (1/7, 1/7, 0), ×4, 13 cm⁻¹, 1.9 km/s, 1.6 ps, 1.1%. The modes nearest Γ also stand for the longer waves that the mesh misses, so their shares, and those of the lowest frequencies, depend on the mesh. The four-phonon rates are sampled at random, so the lifetime and share of a mode that is scattered mostly that way can be far off.", "It would be 61% higher without four-phonon scattering, the same with one isotope of each element, and the same by relaxation times, which treat every collision as resisting the flow. Tunnelling between modes gives 87% of it, or 0.33 W/(m K), which is left out of the shares of the heat above. In grains of 100 nm, whose walls scatter every phonon, it is 0.38 W/(m K), or 100% as much. That includes 0.33 W/(m K) of tunnelling, which was calculated again with the walls' scattering added to the modes' widths. Of the heat in those grains, tunnelling aside, half is carried below 64 cm⁻¹ and nine tenths below 340, and the lowest three branches carry 37%. With tunnelling, the conductivity within such a grain is 0.26 W/(m K) along a, 0.44 along b and 0.42 along c. Tunnelling isn't calculated again for the mean values without four-phonon scattering and with one isotope of each element, but is held at 0.33 W/(m K).", "By the fitted force constants, the lowest optical mode at Γ is 35 cm⁻¹, with 100% of its kinetic energy on F; and the lowest mode of the waves that double the cell, at q = (1/2, 1/2, 1/2), is 25 cm⁻¹, with 47% of its kinetic energy on Br, 20% on F, 18% on K and 15% on V. Under 40 cm⁻¹ the fit can be off by tens of cm⁻¹, and can hide a weak instability. A mode can be low because its atoms are heavy, so these shares needn't show which atom is held most loosely.", "At 600 K its phonons are strongly damped. Heat then also shifts their frequencies, which is left out, and can change the value by a third or more.", "A separate calculation of its harmonic spectrum, by frozen waves, found no imaginary mode at its own wavevectors.", "The remaining notes are on the crystal's structure and ground state.", "The crystal's structure is within 0.1 Å of space group I4/mmm.", "The magnetic order is undecided, since the lowest states are too close to rank with confidence.", "The gap depends on the order: in r²SCAN+U and on the same k-points, another state, with opposed spins and no net moment, has a gap that is 0.08 eV wider."]}, "run_times": {"this_property": ["Drawing of randomly displaced supercells: 1 s on 4 vCPUs (AMD EPYC).", "r²SCAN+U single point, 136 runs (spin-polarised): from 9 s (27 atoms, 12 k-points) to 4.3 min (36 atoms, 12 k-points) on 16 vCPUs, summing to 2.1 h.", "PBEsol+U single point, 4 runs (9 atoms, spin-polarised): from 6 s to 7 s (both of those: 3×3×3 k-mesh, light settings) on 4 vCPUs (AMD EPYC), summing to 27 s.", "PBEsol+U search for the lowest filling of the orbitals, 2 runs (9 atoms, 16 k-points, spin-polarised, light settings): 8 to 15 s each on 4 vCPUs.", "PBEsol+U relaxation (9 atoms, 4×4×4 k-mesh, spin-polarised, 8 steps): 17 s on 4 vCPUs (AMD EPYC).", "PBEsol+U relaxation (9 atoms, 6×6×6 k-mesh, spin-polarised, 2 steps): 12 s on 16 vCPUs (AMD EPYC).", "PBEsol+U single point with band energies (9 atoms, 6×6×6 k-mesh, bands at 66 k-points, spin-polarised): 13 s on 16 vCPUs (AMD EPYC).", "PBEsol+U single point with band energies (9 atoms, 6×6×6 k-mesh, bands at 8 k-points, spin-polarised): 29 s on 4 vCPUs (AMD EPYC).", "PBEsol+U DFPT permittivity and Born charges with their ground state (9 atoms, 5×5×5 k-mesh, further k-points of its own for the field's response, spin-polarised): 34 s on 16 vCPUs (AMD EPYC).", "phono3py and FourPhonon, phonon Boltzmann transport with three-phonon scattering and randomly sampled four-phonon processes, after a fit of force constants to given forces (9 atoms, 1,372 three-phonon q-points): 5.8 min on 16 vCPUs (Intel Xeon).", "Together these used 36 vCPU-hours."]}}